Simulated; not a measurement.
{"reaction": "Ni(CO)3(NMe3) → Ni(CO)3 + NMe3", "what": "Loss of NMe3 from tricarbonyl(trimethylamine)nickel as a neutral molecule, in the gas", "ligands": {"CO": "carbonyl", "NMe3": "trimethylamine"}, "about": "Each species is calculated as one uncharged molecule in vacuum, in its lowest form found, whatever its form in a real solid, liquid or vapour. Molecules are chosen to fill series, and some have never been made.", "series": ["Loss of L from Ni(CO)3L as a neutral molecule, in the gas"], "method": {"program": "The DFT code, in Gaussian basis sets, with all electrons and scalar relativity (X2C).", "structures": "Shapes, conformers and spins were searched with the learned potential OrbMol-v2. The lowest few of each spin were then relaxed in PBE0-D3(BJ), which also gave the harmonic vibrations. That used x2c-TZVPPall on C and H, and the energies' basis on other atoms.", "energies": "Single points on those structures, each with a search for lower electronic states, in x2c-TZVPPall (quadruple zeta from K on) with added diffuse functions, and with no counterpoise correction. Open shells are unrestricted, and so is a singlet where that lowers it. Each species has the spin that is lowest in ωB97M-V, which is the main method. ωB97M(2) is a double hybrid.", "CCSD(T)": "On restricted Hartree–Fock orbitals, in x2c-TZVPPall, plus MP2's change on going to x2c-QZVPPall with added diffuse functions. Hf to Hg instead have cc-pwCVTZ-PP and cc-pwCVQZ-PP, with core potentials. The valence is correlated, with any shells just under it, and the rest is frozen. It isn't extrapolated to a complete basis.", "thermal_terms": "An ideal gas at 1 bar, of rigid rotors with PBE0-D3(BJ)'s unscaled harmonic vibrations. The entropy of modes under about 100 cm⁻¹ is damped by Grimme's formula. Only one conformer counts, so entropies and free energies of floppy molecules are rough. All the methods share these terms, and the spin–orbit shift.", "charges_and_bond_orders": "Intrinsic charges and spin populations come from the DFT code's own form of intrinsic atomic orbitals, and bond orders are Wiberg–Mayer indices in similar orbitals.", "spin_orbit_coupling": "Only degenerate radicals' first-order lowering is counted, from their PBE0 orbitals, or for a free atom from the DFT code's built-in PBE atom."}, "check_against_measurements": "On 25 measured binding enthalpies of neutral ligands (mostly CO on transition metals, and amines and ethers on group 13), ωB97M-V is off by a mean of 13 kJ/mol (12%), and misses the marks that were set beforehand. Its changes between like molecules are 52% off, and 23 of the 27 clear ones have the right sign. The other methods' mean errors are PBE0-D3(BJ) 14% (a miss), r²SCAN-D4 17% (a miss), ωB97M(2) 27% (a miss), CCSD(T) 9.9% on 18. CCSD(T)'s leaves out 2 cases with a free Cu atom or opposed spins, withheld by a rule made after this check showed that such values can be far off.", "check_of_the_search": "Of 139 random reactions that were searched again, with 2.5 times the effort and other random starts, 0 of 263 species and 2 of 32 saddles came out over 4 kJ/mol lower. The largest fall in a barrier was 41 kJ/mol (13%). The reaction enthalpies moved by a mean of 0.1 kJ/mol (0.04%). That leaves out 1 whose repeat hadn't ended.", "doubts": ["Some of these results are doubtful; see the notes after them."], "products_less_reactants": {"enthalpy_at_298_K_kJ_per_mol": {"ωB97M-V": 66.0, "PBE0-D3(BJ)": 68.7, "r²SCAN-D4": 90.4, "ωB97M(2)": 120.4, "CCSD(T)": 96.0}, "agreement": "The 5 values agree on its sign. They span 54 kJ/mol, or 83% of ωB97M-V's.", "its_parts_kJ_per_mol": {"ωB97M-V electronic energy": 74.4, "spin–orbit shift": 0.0, "PBE0-D3(BJ) zero-point energy": -8.7, "heating to 298 K": 0.2}, "PBE0-D3(BJ)_entropy_at_298_K_J_per_mol_K": 169, "ωB97M-V_Gibbs_energy_at_1_bar_kJ_per_mol": {"298 K": 16, "500 K": -21, "700 K": -56}, "D3(BJ)_dispersion's_part_of_PBE0's_value_kJ_per_mol": 22.1}, "the_broken_bond_in_PBE0-D3(BJ)": {"ligand": "NMe3", "distances_Å": {"Ni–N": 2.131}, "bond_order": 0.13, "relaxed_force_constant_N_per_m": 77, "ligand's_intrinsic_charge_e": 0.11, "ligand's_Bader_charge_e": 0.12, "electronic_energy_to_part_the_unrelaxed_fragments_kJ_per_mol": 107, "their_relaxation_afterwards_kJ_per_mol": {"the rest": -26, "the ligand": -3}}, "ceilings_on_the_rate": {"method": "A rough ceiling, as no path was searched: the equilibrium constant, times the rate at which the two products would rejoin if every collision of hard spheres 5 Å across did so, and at most kT/h. A barrier to rejoining, a change of spin or the need to line up makes the real rate lower, perhaps by powers of ten. It's the forward rate alone, in the high-pressure limit, so a small molecule at a reactor's pressure can be far slower, and a surface far faster. The rates aren't checked against measurements, and an error of 10 kJ/mol changes one 8-fold at 300 °C. The methods share their entropies, whose error can be tenfold too, and isn't in the spread.", "200 °C": {"log10_of_the_rate_per_s": {"ωB97M-V": 11.5, "PBE0-D3(BJ)": 11.2, "r²SCAN-D4": 8.8, "ωB97M(2)": 5.5, "CCSD(T)": 8.2}, "spread_across_methods_in_powers_of_ten": 6.0, "in_ωB97M-V": {"set_by": "the products' parting", "ΔH_kJ_per_mol": 64, "log10_of_the_prefactor_of_exp(−ΔH/RT)_per_s": 18.5}}, "300 °C": {"log10_of_the_rate_per_s": {"ωB97M-V": 12.8, "PBE0-D3(BJ)": 12.5, "r²SCAN-D4": 10.6, "ωB97M(2)": 7.8, "CCSD(T)": 10.0}, "spread_across_methods_in_powers_of_ten": 5.0, "in_ωB97M-V": {"set_by": "the products' parting", "ΔH_kJ_per_mol": 62, "log10_of_the_prefactor_of_exp(−ΔH/RT)_per_s": 18.5}}, "400 °C": {"log10_of_the_rate_per_s": {"ωB97M-V": 13.1, "PBE0-D3(BJ)": 13.1, "r²SCAN-D4": 11.8, "ωB97M(2)": 9.5, "CCSD(T)": 11.3}, "spread_across_methods_in_powers_of_ten": 3.7, "at the cap that kT/h sets": ["ωB97M-V", "PBE0-D3(BJ)"]}}, "species": [{"species": "Ni(CO)3(NMe3)", "name": "tricarbonyl(trimethylamine)nickel", "formula": "C6H9NNiO3", "spin": "singlet", "starts_relaxed": {"by the learned potential": 24, "by DFT, until clearly higher": 3}, "in_PBE0-D3(BJ)": {"bonds_to_the_centre": [{"ligand": "CO", "count": 3, "distances_Å": {"Ni–C": 1.776}, "bond_order": 0.72, "relaxed_force_constant_N_per_m": 251, "ligand's_intrinsic_charge_e": -0.25}, {"ligand": "NMe3", "count": 1, "distances_Å": {"Ni–N": 2.131}, "bond_order": 0.13, "relaxed_force_constant_N_per_m": 77, "ligand's_intrinsic_charge_e": 0.11}], "angles_degrees": {"C–Ni–C": [112], "C–Ni–N": [106, 107]}, "centre's_charge_e": {"intrinsic": 0.64, "Bader": 0.51}, "dipole_moment_D": 4.5, "highest_filled_level_eV": -6.45, "orbital_gap_eV": 5.32, "zero_point_energy_kJ_per_mol": 386.8, "entropy_at_298_K_J_per_mol_K": 476, "strongest_harmonic_infrared_bands_[cm⁻¹,km/mol]": [[482, 111], [1502, 72], [2091, 2378], [2166, 200], [2998, 216]], "atoms_Å": "Ni 0.000 0.000 0.000; C -1.702 0.314 -0.399; O -2.772 0.577 -0.692; C 0.701 1.290 0.999; O 1.138 2.165 1.585; C 0.975 -0.343 -1.444; O 1.585 -0.497 -2.395; C 1.407 -2.060 1.601; N 0.036 -1.770 1.186; C -0.479 -2.897 0.410; C -0.796 -1.586 2.374; H 1.447 -2.973 2.212; H 1.799 -1.227 2.184; H 2.036 -2.194 0.723; H -1.499 -2.688 0.091; H -0.472 -3.820 1.007; H 0.138 -3.045 -0.476; H -0.788 -2.489 3.002; H -1.821 -1.373 2.075; H -0.423 -0.746 2.957"}}, {"species": "Ni(CO)3", "name": "tricarbonylnickel", "formula": "C3NiO3", "spin": "singlet", "starts_relaxed": {"by the learned potential": 16, "by DFT, until clearly higher": 3}, "in_PBE0-D3(BJ)": {"bonds_to_the_centre": [{"ligand": "CO", "count": 3, "distances_Å": {"Ni–C": 1.783}, "bond_order": 0.69, "relaxed_force_constant_N_per_m": 247, "ligand's_intrinsic_charge_e": -0.16}], "angles_degrees": {"C–Ni–C": [120]}, "centre's_charge_e": {"intrinsic": 0.48, "Bader": 0.46}, "dipole_moment_D": 0.0, "highest_filled_level_eV": -7.44, "orbital_gap_eV": 4.66, "zero_point_energy_kJ_per_mol": 62.2, "entropy_at_298_K_J_per_mol_K": 357, "strongest_harmonic_infrared_bands_[cm⁻¹,km/mol]": [[485, 182], [516, 21], [2128, 2682]], "atoms_Å": "Ni 0.000 0.000 0.000; C 0.819 -1.039 -1.196; O 1.339 -1.700 -1.957; C 0.043 1.773 -0.182; O 0.070 2.902 -0.297; C -0.860 -0.735 1.378; O -1.407 -1.203 2.255"}}, {"species": "NMe3", "name": "trimethylamine", "formula": "C3H9N", "smiles": "CN(C)C", "spin": "singlet"}], "notes_on_the_results": {"doubts": ["ωB97M-V's reaction energy is 30 kJ/mol below CCSD(T)'s 105 (both electronic), so the main value is unsure.", "The DFT code warned of Ni(CO)3(NMe3) in CCSD(T) (failed full ci check), so that method's value is less sure."]}, "run_times": ["search over shapes, conformers and spins, with the learned potential OrbMol-v2, 3 runs (7 to 20 atoms): 18 to 55 s each on 4 vCPUs (AMD EPYC, Intel Xeon).", "PBE0-D3(BJ) relaxations and vibrations, in the DFT code (20 atoms): 474 s on 8 vCPUs (AMD EPYC).", "single points in four functionals, with PBE0's charges and bond orders, in the DFT code (20 atoms): 157 s on 8 vCPUs (AMD EPYC).", "PBE0-D3(BJ) relaxations and vibrations, in the DFT code, 2 runs (7 to 13 atoms): 19 to 258 s each on 4 vCPUs (AMD EPYC).", "single points in four functionals, with PBE0's charges and bond orders, in the DFT code, 2 runs (7 to 13 atoms): 40 to 60 s each on 4 vCPUs (AMD EPYC).", "CCSD(T) in a triple-zeta basis, and MP2 in a quadruple-zeta one, in the DFT code (20 atoms): 31 s on one H200.", "CCSD(T) in a triple-zeta basis, and MP2 in a quadruple-zeta one, in the DFT code, 2 runs (7 to 13 atoms): 22 to 88 s each on 8 vCPUs (AMD EPYC).", "PBE0-D3(BJ) single points of the two unrelaxed fragments, in the DFT code (7 atoms): 12 s on 8 vCPUs (AMD EPYC)."]}